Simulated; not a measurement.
{"step": "Rh(EtCp)* + O* → Rh* + cyclo[C(CH2CH3)(O)CHCHCHCH]*", "abbreviations": {"EtCp": "ethylcyclopentadienyl, C7H9"}, "face": "Rh(111)", "about": "Part of a network of reactions for the thermal atomic layer deposition of Rh on itself. The slab was cut from the crystal at rev-vdW-DF2's lattice (a = 3.811 Å), and is 6.6 Å thick, with its lowest 50% of atoms held. In rev-vdW-DF2's tests of this slab with Cl, CO and an adatom, a finer k-mesh than the energies' moved an energy of adsorption by up to 0.01 eV (0.6%), a wider cell (where the site was the same) by 0.04 eV (2.1%), and more held layers by 0.06 eV (3.0%), where the percentages are of those energies' mean size. The clean slab has no moment in rev-vdW-DF2, but r²SCAN+rVV10 has a magnetic state that is 3 meV an atom lower, which isn't used.", "method": "Plane-wave PAW DFT in our DFT code. rev-vdW-DF2 made the structures and vibrations, from starts that learned potentials proposed, and r²SCAN+rVV10, optB88-vdW and RPBE are single points on those structures. optB88-vdW is close kin to rev-vdW-DF2, so their agreement shows little, and RPBE has no dispersion, so it binds large fragments too weakly. A star marks what is adsorbed. Each fragment is alone in its cell on a clean face, where a film that grows is crowded and rough. Energies are electronic, with no zero-point energy unless they say so. The slab is Rh64, with its lowest 32 atoms held, in a cell of 1.01 nm² by 25 Å, with a dipole correction. Its k-mesh is 2×2 shifted for structures and 3×3 shifted for energies, which are extrapolated from a Gaussian smearing of 0.2 eV. Each energy had a search for lower electronic states. rev-vdW-DF2's also tested for a magnet, and the other methods have spin only where it found one. Wavenumbers are with the slab held still, so by the reduced mass the stretch of a bond to one of its atoms is too low, by up to about half where that atom is much the lighter. Reactants and products are each at their lowest found, and apart, from runs that aren't among those timed here. Atoms count as bonded within 1.22 times the sum of their covalent radii plus 0.1 Å, and hollows of different stacking aren't told apart.", "search": "The learned potential PET-MAD began 64 scans, and refined the lowest. Another learned potential climbed from 32 copies of the lowest tops. DFT tried 3 of the lowest paths, and a lower one may exist. Moves between sites and conformers are taken to be faster than the step. One calculator jumped between all these structures, which is the likely cause of any warning on its trajectory's energy.", "known_errors": ["Against 15 barriers of small molecules on Ru, Rh, Ir and NiAl, derived from measurements (three are those of functionals that match molecular beams, one of them RPBE), the mean absolute error was 0.41 eV (46% of the mean size) in rev-vdW-DF2, 0.50 (55%) in r²SCAN+rVV10, 0.35 (39%) in optB88-vdW and 0.16 (18%) in RPBE. On average rev-vdW-DF2 put the 7 from the gas 0.56 eV (77%) too low, the 5 splittings on the surface 0.29 eV (31%) too low and the 3 recombinations 0.28 eV (22%) too high. In rev-vdW-DF2, 29 differences between them of over 0.2 eV (0.87 on average) were 58% off, and 86% had the right sign. So rev-vdW-DF2 missed our pass mark (0.2 eV and 25%, with differences under 50% off and 85% right in sign). RPBE met it. Trends between faces are barely tested. No measured case had a halogen, a precursor or a large ligand, or was on Mo or a silicide.", "In all 26 whole reactions that were checked against tabulated enthalpies (of metal halides, carbonyls and RuO₄), all four methods put the way from the gaseous precursor to the film too far uphill, by a mean 1.6 to 1.9 eV a molecule (47% to 57% of the mean size). Their spread doesn't show this error, and how it's shared among the steps is unknown.", "A random 162 steps were searched again on PET-MAD alone, about three times as hard and from another seed. In rev-vdW-DF2 its top was over 0.1 eV lower (about 14% of a typical barrier) in 24, and that much higher in 11. Only 10 of the lower ones were converged saddles that lead to the products, and those were at most 0.5 eV lower.", "As a test of the program alone, VASP made r²SCAN+rVV10 single points on the same structures for 1099 steps of smaller fragments without spin. Its barriers differed from our DFT code's by a mean 0.004 eV (0.6% of their mean size), and by at most 0.03."], "outcome": "The top is a saddle that was converged on DFT's forces, with a negative curvature along its mode. DFT relaxations from its two sides gave the structures before and after it. Those could stop at 0.05 eV/Å, so either may be a shelf and no true minimum. It's the highest point of a path of several stages, not all of which DFT followed.", "top_above_the_reactants_eV": {"rev-vdW-DF2": 1.81, "r²SCAN+rVV10": 1.92, "optB88-vdW": 1.82, "RPBE": 2.34, "range": "0.53 eV, 27% of their mean size (0.11 eV without RPBE)"}, "reaction_energy_eV": {"rev-vdW-DF2": 1.19, "r²SCAN+rVV10": 1.28, "optB88-vdW": 1.25, "RPBE": 1.65, "range": "0.46 eV, 34% of their mean size (0.09 eV without RPBE)", "signs": "agree"}, "rates": {"about": "By transition-state theory, at kT/h over the highest in free energy of the top and the two sides, with no tunnelling, diffusion or count of equivalent paths. Where two fragments meet, a constant is per site, and is to be multiplied by both coverages. The adsorbate's atoms vibrate harmonically on a rigid slab, with imaginary modes and those under 50 cm⁻¹ raised to that, which understates the entropy of what is loosely bound.", "°C": [200, 300, 400], "forward": {"rev-vdW-DF2_zero_point_change_to_the_top_eV": -0.07, "rev-vdW-DF2_prefactor_over_the_top_at_300_°C_per_s": "5.9e+11", "log10_rate_constant_per_s": {"rev-vdW-DF2": [-6.8, -3.5, -1.2], "r²SCAN+rVV10": [-7.9, -4.5, -2.0], "optB88-vdW": [-6.9, -3.6, -1.3], "RPBE": [-12.4, -8.1, -5.2], "range": [5.6, 4.6, 4.0], "range_without_RPBE": [1.1, 1.0, 0.8]}}, "backward": {"rev-vdW-DF2_zero_point_change_to_the_top_eV": -0.06, "rev-vdW-DF2_prefactor_over_the_top_at_300_°C_per_s": "5.8e+12", "log10_rate_constant_per_s": {"rev-vdW-DF2": [6.7, 7.8, 8.6], "r²SCAN+rVV10": [6.4, 7.6, 8.4], "optB88-vdW": [7.2, 8.2, 9.0], "RPBE": [6.0, 7.2, 8.1], "range": [1.2, 1.0, 0.9], "range_without_RPBE": [0.8, 0.6, 0.6]}}}, "in_rev-vdW-DF2": {"apart": {"Rh(EtCp)*": "Rh to 3 Rh", "O*": "O to 3 Rh", "Rh*": "Rh to 3 Rh", "cyclo[C(CH2CH3)(O)CHCHCHCH]*": "O to 1 Rh; C to 1 Rh (×4)"}, "along_the_path": {"before": {"eV_against_the_top_on_the_structures_mesh": -0.86, "parting_Rh1–C12_Å": 2.15, "forming_C9–O18_Å": 3.23, "bonded": "Rh to 3 Rh; C to 2 Rh; H to 1 Rh; C to 1 Rh; O to 3 Rh"}, "top": {"eV_against_the_top_on_the_structures_mesh": 0.0, "parting_Rh1–C12_Å": 2.05, "forming_C9–O18_Å": 1.94, "bonded": "Rh to 3 Rh; C to 1 Rh (×2); O to 2 Rh"}, "after": {"eV_against_the_top_on_the_structures_mesh": -0.39, "parting_Rh1–C12_Å": 2.07, "forming_C9–O18_Å": 1.46, "bonded": "Rh to 3 Rh; C to 1 Rh (×2); O to 2 Rh"}}, "at_the_top": {"bonds_to_the_slab_Å": {"Rh1–Rh(s)": [2.42, 2.54, 2.69], "C14–Rh(s)": [2.21], "C16–Rh(s)": [2.1], "O18–Rh(s)": [2.01, 2.01]}, "own_bonds_Å": {"C2–C6": 1.53, "C6–C9": 1.5, "Rh1–C10": 2.21, "C9–C10": 1.46, "Rh1–C12": 2.05, "C10–C12": 1.44, "C12–C14": 1.48, "C9–C16": 1.5, "C14–C16": 1.49}, "bader_charge_e": -0.55, "bader_charges_e": {"Rh1": 0.17, "C2": 0.03, "C6": 0.06, "C9": 0.12, "C10": -0.1, "C12": -0.08, "C14": -0.09, "C16": -0.1, "O18": -0.75}, "work_function_eV": {"clean": 5.43, "with_it": 4.37}, "d_band_centre_of_the_bonded_atoms_when_clean_eV": -1.77, "largest_move_of_a_slab_atom_Å": 0.35, "wavenumbers_cm-1": "395i 61 73 83 108 128 156 160 186 229 244 282 348 385 420 447 469 568 569 645 718 755 771 792 806 860 885 929 953 970 1021 1039 1041 1105 1180 1212 1237 1253 1306 1323 1352 1361 1403 1443 1449 2885 2914 2941 2948 2964 3009 3024 3036 3086", "structure_Å": "Rh1 0.00 0.00 2.00; C2 1.32 4.23 4.06; H3 0.64 4.56 3.26; H4 0.72 3.68 4.80; H5 1.73 5.12 4.56; C6 2.45 3.37 3.49; H7 3.15 3.10 4.30; H8 3.04 3.96 2.76; C9 2.04 2.08 2.84; C10 1.16 1.13 3.51; H11 0.53 1.42 4.35; C12 1.61 -0.22 3.25; H13 1.44 -1.07 3.91; C14 2.75 -0.17 2.30; H15 3.58 -0.87 2.45; C16 3.08 1.28 2.12; H17 4.11 1.57 2.42; O18 0.93 2.90 1.48; Rh(s) -0.86 -0.92 -0.06; Rh(s) 0.56 1.53 0.05; Rh(s) 1.95 -0.83 0.35; Rh(s) 3.31 1.49 0.04; Rh(s) 1.95 3.84 0.03"}}, "run_times": ["a search for a fragment's poses with the learned potential PET-MAD (81 atoms): 461 s on 16 vCPUs (AMD EPYC).", "a search for a step's saddles with the learned potential PET-MAD (82 atoms): 4,205 s on 16 vCPUs (Intel Xeon).", "rev-vdW-DF2 search for a saddle and its ends in our DFT code, with the learned potential PET-MAD choosing the steps (82 atoms): 9,713 s on 16 vCPUs (Intel Xeon).", "rev-vdW-DF2 relaxation of a slab in our DFT code (64 atoms): 27 s on 16 vCPUs (AMD EPYC).", "rev-vdW-DF2 single point on a slab in our DFT code, with a search for lower electronic states, 3 runs (64 to 82 atoms): 18 to 446 s each on 16 vCPUs (AMD EPYC).", "r²SCAN+rVV10 single point on a slab in our DFT code, with a search for lower electronic states, 2 runs (64 to 82 atoms): 101 to 150 s each on 16 vCPUs (AMD EPYC).", "optB88-vdW single point on a slab in our DFT code, with a search for lower electronic states, 2 runs (64 to 82 atoms): 40 to 161 s each on 16 vCPUs (AMD EPYC, Intel Xeon).", "RPBE single point on a slab in our DFT code, with a search for lower electronic states, 2 runs (64 to 82 atoms): 29 to 92 s each on 16 vCPUs (AMD EPYC, Intel Xeon).", "searches for saddles and their ends with a learned potential, and not DFT (82 atoms): 18 s on one shared H100.", "rev-vdW-DF2 force constants of an adsorbate by finite differences in our DFT code, 3 runs (82 atoms): 587 to 4,525 s each on 16 vCPUs (AMD EPYC, Intel Xeon)."]}